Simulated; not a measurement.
{"formula": "CsYTe3O8", "space_group": "R-3", "property": "phonon spectrum", "method": {"name": "harmonic phonons by finite displacements in r²SCAN", "program": "Our DFT code for the forces and phonopy 4.13 for the dynamical matrices, with our own scripts for the force constants, their interpolation and the sums", "known_error": "In our tests of r²SCAN, 11 of 136 crystals with a measured structure had an imaginary mode, and in 7 crystals whose lowest mode was at 20i to 73i cm⁻¹, VASP's lay within 9 cm⁻¹ of it. Those tests had phonopy's usual interpolation, and not this one, which hasn't been tested against measurement. It's least sure for the softest sound waves, which it can make too stiff or too soft, above all in layers, chains or molecules."}, "notes": ["The force constants are from frozen waves at 4 distinct wavevectors, on a superlattice that is at least 14 Å across.", "The LO–TO splitting is from Born charges and ε∞ found by perturbation theory in our DFT code with r²SCAN.", "The zone's boundary is listed only where a wave doubles the cell.", "A negative frequency is an imaginary one.", "Wavevectors q are in the reciprocal axes of the conventional cell.", "The values leave out spin–orbit coupling.", "The remaining notes are on the crystal's structure and ground state.", "The gap in r²SCAN is typically 20 to 30% too narrow, by our tests."], "caution": "Some of these results are doubtful; see the notes after them.", "values": {"has_imaginary_modes": true, "most_imaginary_frequency_cm-1": -46, "most_imaginary_at": "q = (0, 1/2, 1)", "highest_frequency_cm-1": 835, "optical_frequencies_at_gamma_cm-1": [-40, -40, -39, -39, 49, 49, 52, 52, 65, 68, 77, 79, 79, 85, 89, 89, 117, 118, 128, 128, 141, 141, 145, 146, 160, 160, 165, 165, 165, 183, 187, 192, 192, 204, 204, 212, 216, 216, 239, 250, 250, 256, 256, 269, 274, 305, 308, 326, 326, 327, 327, 339, 350, 377, 377, 379, 379, 425, 447, 500, 500, 513, 513, 687, 692, 692, 697, 697, 750, 750, 758, 764, 764, 778, 834], "frequencies_at_zone_boundary_cm-1": {"q = (0, 1/2, 1)": [-46, -39, 45, 45, 49, 53, 54, 65, 66, 70, 74, 76, 81, 97, 100, 106, 107, 111, 113, 116, 122, 124, 128, 136, 140, 141, 145, 150, 153, 163, 168, 177, 177, 185, 185, 193, 198, 201, 226, 234, 238, 243, 249, 262, 277, 280, 291, 291, 314, 318, 319, 328, 338, 344, 369, 369, 387, 397, 417, 420, 429, 448, 471, 489, 500, 511, 677, 692, 694, 704, 717, 741, 752, 763, 771, 780, 802, 818], "q = (1/2, 0, 1/2)": [-45, -39, 45, 45, 51, 52, 57, 60, 64, 67, 78, 85, 87, 89, 95, 97, 108, 113, 118, 121, 122, 124, 131, 133, 135, 141, 143, 151, 156, 159, 165, 168, 188, 190, 191, 195, 195, 196, 226, 228, 239, 242, 255, 264, 272, 280, 290, 294, 317, 321, 322, 327, 334, 343, 368, 371, 384, 399, 416, 423, 428, 456, 464, 493, 504, 509, 685, 686, 700, 702, 713, 739, 754, 765, 768, 770, 802, 820], "q = (0, 0, 3/2)": [-39, -39, -38, -38, 36, 36, 41, 41, 47, 54, 54, 60, 67, 67, 71, 78, 81, 107, 107, 111, 111, 112, 122, 139, 139, 147, 153, 164, 164, 168, 176, 176, 181, 181, 184, 189, 204, 204, 220, 220, 224, 239, 250, 250, 255, 255, 266, 291, 304, 309, 326, 326, 327, 327, 350, 360, 378, 378, 378, 378, 425, 448, 500, 500, 514, 514, 690, 690, 699, 699, 722, 752, 752, 762, 762, 778, 816, 835]}, "dispersion_cm-1": {"(ζ, 0, 0)": {"ζ = 0": [-40, -39, -39, 0, 0, 0, 48, 49, 52, 52, 65, 68, 77, 79, 79, 84, 85, 89, 100, 117, 118, 128, 128, 141, 145, 145, 146, 160, 160, 165, 165, 178, 183, 187, 192, 195, 204, 212, 216, 216, 239, 249, 250, 250, 256, 269, 274, 305, 308, 312, 325, 325, 327, 339, 350, 374, 377, 377, 379, 425, 447, 449, 500, 503, 513, 513, 687, 692, 697, 697, 727, 750, 758, 764, 764, 770, 778, 834], "ζ = 3/4*": [-42, -37, 39, 43, 46, 50, 54, 58, 60, 66, 69, 73, 78, 80, 88, 93, 96, 105, 113, 114, 118, 124, 131, 134, 138, 139, 154, 158, 162, 164, 171, 173, 181, 185, 187, 193, 197, 208, 221, 228, 231, 247, 256, 266, 268, 278, 291, 293, 297, 315, 321, 325, 330, 341, 347, 369, 376, 388, 392, 410, 420, 441, 490, 499, 509, 512, 683, 689, 699, 702, 718, 743, 753, 763, 765, 788, 798, 825], "ζ = 3/2": [-46, -39, 45, 45, 49, 53, 54, 65, 66, 70, 74, 76, 81, 97, 100, 106, 107, 111, 113, 116, 122, 124, 128, 136, 140, 141, 145, 150, 153, 163, 168, 177, 177, 185, 185, 193, 198, 201, 226, 234, 238, 243, 249, 262, 277, 280, 291, 291, 314, 318, 319, 328, 338, 344, 369, 369, 387, 397, 417, 420, 429, 448, 471, 489, 500, 511, 677, 692, 694, 704, 717, 741, 752, 763, 771, 780, 802, 818]}, "(ζ, ζ, 0)": {"ζ = 0": [-40, -39, -39, 0, 0, 0, 48, 49, 52, 52, 65, 68, 77, 79, 79, 84, 85, 89, 100, 117, 118, 128, 128, 141, 145, 145, 146, 160, 160, 165, 165, 178, 183, 187, 192, 195, 204, 212, 216, 216, 239, 249, 250, 250, 256, 269, 274, 305, 308, 312, 325, 325, 327, 339, 350, 374, 377, 377, 379, 425, 447, 449, 500, 503, 513, 513, 687, 692, 697, 697, 727, 750, 758, 764, 764, 770, 778, 834], "ζ = 1/3*": [-28, 2, 45, 50, 51, 53, 60, 64, 66, 72, 76, 83, 85, 89, 104, 106, 110, 117, 118, 122, 124, 127, 131, 137, 138, 143, 144, 148, 157, 164, 173, 178, 185, 186, 190, 190, 195, 197, 232, 234, 237, 250, 253, 262, 274, 275, 301, 308, 310, 313, 323, 328, 333, 343, 377, 379, 385, 409, 410, 422, 431, 431, 452, 458, 510, 530, 681, 689, 693, 706, 714, 739, 753, 765, 769, 774, 804, 817], "ζ = 1/2": [-46, -39, 45, 45, 49, 53, 54, 65, 66, 70, 74, 76, 81, 97, 100, 106, 107, 111, 113, 116, 122, 124, 128, 136, 140, 141, 145, 150, 153, 163, 168, 177, 177, 185, 185, 193, 198, 201, 226, 234, 238, 243, 249, 262, 277, 280, 291, 291, 314, 318, 319, 328, 338, 344, 369, 369, 387, 397, 417, 420, 429, 448, 471, 489, 500, 511, 677, 692, 694, 704, 717, 741, 752, 763, 771, 780, 802, 818]}, "(0, 0, ζ)": {"ζ = 0": [-40, -40, -39, -39, 0, 0, 0, 49, 49, 52, 52, 65, 68, 79, 79, 80, 85, 89, 89, 117, 123, 128, 128, 141, 141, 146, 159, 160, 160, 165, 165, 165, 186, 188, 192, 192, 204, 204, 212, 216, 216, 249, 250, 250, 256, 256, 269, 283, 305, 310, 325, 325, 327, 327, 350, 360, 377, 377, 379, 379, 425, 447, 500, 500, 513, 513, 692, 692, 697, 697, 722, 750, 750, 764, 764, 778, 816, 834], "ζ = 1/2*": [-40, -40, -39, -39, 14, 14, 24, 48, 48, 52, 52, 61, 70, 75, 75, 78, 87, 93, 93, 116, 123, 126, 126, 139, 139, 146, 156, 161, 161, 166, 166, 167, 185, 188, 190, 190, 204, 204, 214, 217, 217, 247, 250, 250, 256, 256, 268, 286, 305, 310, 325, 325, 327, 327, 350, 360, 377, 377, 379, 379, 425, 447, 500, 500, 513, 513, 691, 691, 698, 698, 722, 751, 751, 763, 763, 778, 816, 834], "ζ = 3/4*": [-40, -40, -38, -38, 21, 21, 35, 48, 48, 53, 53, 57, 71, 72, 72, 77, 87, 96, 96, 114, 122, 122, 123, 139, 139, 147, 155, 162, 162, 167, 169, 169, 185, 188, 188, 188, 204, 204, 217, 218, 218, 245, 250, 250, 255, 255, 267, 288, 305, 310, 326, 326, 327, 327, 350, 360, 377, 377, 379, 379, 425, 447, 500, 500, 514, 514, 691, 691, 698, 698, 722, 751, 751, 763, 763, 778, 816, 834], "ζ = 3/2": [-39, -39, -38, -38, 36, 36, 41, 41, 47, 54, 54, 60, 67, 67, 71, 78, 81, 107, 107, 111, 111, 112, 122, 139, 139, 147, 153, 164, 164, 168, 176, 176, 181, 181, 184, 189, 204, 204, 220, 220, 224, 239, 250, 250, 255, 255, 266, 291, 304, 309, 326, 326, 327, 327, 350, 360, 378, 378, 378, 378, 425, 448, 500, 500, 514, 514, 690, 690, 699, 699, 722, 752, 752, 762, 762, 778, 816, 835]}}, "density_of_states": {"bin_width_cm-1": 50, "percent_of_modes": [4, 14, 14, 13, 6, 8, 8, 5, 5, 2, 3, 0, 0, 4, 4, 6, 2], "percent_imaginary": 2.6}, "mean_frequency_cm-1": null, "zero_point_energy_meV_per_atom": null, "vibrational_entropy_J_per_K_mol_atoms": null, "isochoric_heat_capacity_J_per_K_mol_atoms": null}, "structure": {"cell": {"a": 7.341, "c": 29.149}, "sites": [["Cs", "6c", 0, 0, 0.1422], ["Y", "3a", 0, 0, 0], ["Y", "3b", 0, 0, 0.5], ["Te", "18f", 0.0011, 0.4972, 0.9402], ["O", "6c", 0, 0, 0.261], ["O", "6c", 0, 0, 0.383], ["O", "18f", 0.0062, 0.2486, 0.9515], ["O", "18f", 0.0413, 0.5244, 0.1227]], "relaxed_in": "r²SCAN", "starting_structure": "a measured one from the Crystallography Open Database"}, "ground_state": {"method": "r²SCAN", "program": "our DFT code", "energy_above_hull_meV_per_atom": 0, "magnetic_order": "none"}, "notes_on_the_results": {"notes": ["For the interpolation, each force constant, apart from the dipoles' part, which is summed by Ewald's method, is shared among its pair's periodic images, with weights that fall as the seventh power of their distance, and the shares are then adjusted to meet Born and Huang's conditions of rotational invariance and zero stress. That leaves the modes at the superlattice's own wavevectors as they were calculated.", "There are imaginary modes at 4 of the 4 wavevectors that were calculated. The lowest calculated mode is 46i cm⁻¹ at q = (0, 1/2, 1). It has 93% of its kinetic energy on Te, and moves the atoms mostly perpendicular to c. Te moves furthest. So the crystal would distort at 0 K, unless zero-point motion prevents it. Heat can make such a structure stable, which harmonic phonons can't show.", "The optical frequencies at Γ are without the shift of the longitudinal modes, which takes none above the highest.", "The sums over the modes don't count as values, since they need every mode to be real. With every imaginary mode, which is 2.6% of all, taken as a real one of the same size, the sums over the zone give a mean frequency of 295 cm⁻¹, a zero-point energy of 54.8 meV per atom, and at 298 K an entropy of 27.2 and a heat capacity of 20.3 J/(K·mol of atoms). The lowest gap in the spectrum runs from 530 to 677 cm⁻¹.", "The dispersion's lines are in the reciprocal axes of the conventional cell, and run from Γ up to the wave that doubles the primitive cell. A point with * is interpolated, which is least sure for the lowest branches, and can make a real mode imaginary, or an imaginary one real. At ζ = 0 the longitudinal modes have their shift for that direction."]}, "run_times": {"this_property": ["Our DFT code, r²SCAN single point (26 atoms, 32 k-points): 12 s on 4 vCPUs (AMD EPYC).", "Our DFT code, r²SCAN single point, 123 runs: from 7 s (26 atoms, 32 k-points) to 39 s (52 atoms, 16 k-points) on 16 vCPUs, summing to 36 min.", "Our DFT code, r²SCAN DFPT permittivity and Born charges with their ground state (26 atoms, 25 k-points, further k-points of its own for the field's response): 21 s on 16 vCPUs (AMD EPYC).", "phonopy, phonon spectrum and thermal properties from given force constants (26 atoms): 8 s on 4 vCPUs (AMD EPYC).", "phonopy, phonon spectrum and thermal properties from given force constants (26 atoms): 1.7 min on 1 vCPU (Intel Xeon).", "phonopy, phonon density of states from given force constants (26 atoms): 35 s on 1 vCPU (Intel Xeon).", "phonopy, phonon dispersion from given force constants (26 atoms): 1 s on 1 vCPU (Intel Xeon).", "Together these used 9.9 vCPU-hours."]}}